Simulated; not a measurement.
{"formula": "RbGeVTe3", "space_group": "P2_1/m", "property": "magnetic ground state among collinear orders", "method": {"name": "r²SCAN+rVV10", "program": "dft", "known_error": "On insulators without a U in our tests, it told rightly whether a magnet has a net moment or is an antiferromagnet in 124 of 135, missed measured ordered moments by 0.4 μB on average, and gave an order to 9 of 22 that really have none. Its competing phases and elements may have used any of our builds. Put on one zero, their energies agreed within 0.13 meV per atom in nine of ten, but about one magnetic run in fifty ended in another state."}, "notes": ["The moments are spins alone, and a site's is that within a sphere whose radius is about 0.4 of its atom's shortest bond.", "A label such as Te1 counts that element's sites, in the structure's order.", "The values with spin–orbit coupling rest on a further run, with no atom moved and the spins started along c. All the others leave it out."], "caution": "Some of these results are doubtful; see the notes after them.", "values": {"magnetic_order": "ferromagnetic", "kind_of_order_is_decided_in_this_method": false, "net_moment_μB_per_formula_unit": 2.0, "magnetisation_T": 0.12, "site_moments_μB": {"V": 2.08, "Te1": -0.15, "Te2": -0.07, "Te3": -0.05}, "with_spin_orbit": {"sizes_of_spin_moments_μB": {"V": 2.09, "Te": 0.09}, "net_spin_moment_μB_per_formula_unit": 2.03}, "without_it_on_the_same_k_points": {"sizes_of_spin_moments_μB": {"V": 2.08, "Te": {"from": 0.05, "to": 0.15}}, "net_spin_moment_μB_per_formula_unit": 2.0}, "list_of_orders": [{"order": "parallel spins", "energy_meV_per_magnetic_atom": 0}, {"order": "spins opposed in none of the V–V pairs at 3.45 Å, none at 8.61 Å and all at 9.08 Å", "energy_meV_per_magnetic_atom": 0.5}, {"order": "spins opposed in none of the V–V pairs at 3.45 Å, all at 8.61 Å and all at 9.08 Å", "energy_meV_per_magnetic_atom": 2.9}, {"order": "spins opposed in none of the V–V pairs at 3.45 Å, all at 8.61 Å and none at 9.08 Å", "energy_meV_per_magnetic_atom": 3.3}, {"order": "spins opposed in all of the V–V pairs at 3.45 Å, none at 8.61 Å and all at 9.08 Å", "energy_meV_per_magnetic_atom": 192}]}, "structure": {"cell": {"a": 9.137, "b": 4.067, "c": 11.12, "beta": 113.21}, "sites": [["Rb", "2e", 0.0656, 0.25, 0.2776], ["Ge", "2e", 0.4323, 0.25, 0.5493], ["V", "2e", 0.5243, 0.25, 0.1319], ["Te", "2e", 0.2864, 0.25, 0.8978], ["Te", "2e", 0.6404, 0.25, 0.7943], ["Te", "2e", 0.7484, 0.25, 0.4063]], "relaxed_in": "r²SCAN+rVV10", "starting_structure": "a calculated one from the Alexandria database"}, "ground_state": {"method": "r²SCAN+rVV10", "program": "dft", "energy_above_hull_meV_per_atom": 42}, "notes_on_the_results": {"notes": ["By their coarse meshes of k-points, the list's energies can be several meV off.", "The magnetic order is undecided, since the lowest states are too close to rank with confidence. One of them has opposed spins and no net moment, and the values are for another.", "This is the lowest state found from 12 collinear starts. The list's distances and energies, per V, are from rougher runs with fewer k-points, on the structure relaxed from parallel spins. With the full k-points, and relaxed only where that promised a gain, the best other state lies 0.5 meV per V higher. In the rougher runs, an opposed order at +2.9 meV per V has a gap in r²SCAN+rVV10 that is 0.11 eV wider than parallel spins'. The list leaves out further states, from +73 up.", "Calculated moments can open a gap as narrow as this crystal's in one that is really a metal, as r²SCAN's do in TaSe₂, though a real gap may also be wider."]}}